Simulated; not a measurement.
{"formula": "Ag2GeS3", "space_group": "Cmc2_1", "property": "relaxed structure and ground state", "method": {"name": "r²SCAN+D3", "program": "dft", "in_general": "The crystal is relaxed with density functional theory in a plane-wave PAW code, using r²SCAN+D3, with spin. That is r²SCAN, a meta-GGA functional, with the D3(BJ) correction for dispersion forces. DFT starts from a learned potential's guess (PET-MAD or PET-OMat) where that lies near the starting structure, and from the starting structure too where the guess goes far. A few collinear magnetic orders are tried wherever a moment survives, and the relaxation keeps the starting symmetry unless such an order lowers it. All this is at 0 K, for perfectly ordered crystals, without zero-point energy, spin–orbit coupling or a Hubbard U. D3 adds an attraction between pairs of atoms, whose strength goes by their elements and their numbers of neighbours. It is used with Becke–Johnson damping and without its three-body term. D4 has one, but its pair terms differ too, since they depend on charges and have other fitted numbers. In the binding between layers, chains or molecules, that difference outweighed the triples in about half of 38 crystals that we compared. For some elements the pairs' strength can change abruptly with the number of neighbours, which put steps of up to 75 meV per atom in the energies of their measured crystals as we scaled the cells. Such steps turned up with Cr, Mn, Fe, Co, Ni, Ge, Mo, Tc, Ru, Pd, In, Sn, W, Re, Tl and Pb, though seldom with some of them."}, "notes": ["The dispersion term of r²SCAN+D3 can change abruptly with an atom's number of neighbours. As we scaled measured crystals' cells, this put steps of up to 5 meV per atom in the energies of some with Ge. We didn't check this crystal or its elements' references for such a step. One could make its cell and energy wrong."], "values": {"volume_Å3_per_atom": 21.91, "density_g_per_cm3": 4.86, "formation_energy_eV_per_atom": -0.284, "band_gap_eV": 0.97, "least_direct_gap_eV": 1.18, "magnetic_order": "none"}, "structure": {"cell": {"a": 11.685, "b": 7.013, "c": 6.417}, "sites": [["Ag", "8b", 0.153, 0.1445, 0], ["Ge", "4a", 0, 0.3412, 0.4706], ["S", "4a", 0, 0.3588, 0.8339], ["S", "8b", 0.1579, 0.1967, 0.3878]], "relaxed_in": "r²SCAN+D3", "starting_structure": "a calculated one from the Materials Project", "before_relaxation": {"space_group": "Cmc2_1", "cell": {"a": 11.824, "b": 7.03, "c": 6.446}, "sites": [["Ag", "8b", 0.1554, 0.1498, 0], ["Ge", "4a", 0, 0.3392, 0.4721], ["S", "4a", 0, 0.3598, 0.8358], ["S", "8b", 0.1563, 0.1938, 0.3896]]}}, "notes_on_the_results": {"notes": ["Relaxed Ag₂GeS₃: space group Cmc2_1, 12 atoms in the primitive cell, 21.91 Å³ per atom, 4.86 g/cm³", "Neighbours: Ag has 4 S at 2.50 to 2.58 Å [AgS₄ tetrahedron, angles 101 to 117°]. Ge has 4 S (2 at 2.17, 1 at 2.28 and 1 at 2.33 Å) [GeS₄ tetrahedron, angles 106 to 116°]. S1 has 2 Ge at 2.28 and 2.33 Å and 2 Ag at 2.57 Å. S2 has 1 Ge at 2.17 Å and 3 Ag (1 at 2.50, 1 at 2.52 and 1 at 2.58 Å). The shortest Ag–Ag distance is 3.58 Å, Ag–Ge 3.77 Å and Ge–Ge 3.91 Å.", "Formation energy: −0.284 eV per atom, from fcc Ag (space group Fm-3m), Ge (space group Fd-3m) and orthorhombic S₈ (space group Fddd).", "Magnetism: no moments survive from a start with parallel spins.", "Band gap (r²SCAN+D3): 0.97 eV, indirect, from a point near k = (1, 0.17, 0) to Γ. The least direct gap is 1.18 eV, at Γ. Here k is in the reciprocal axes of the conventional cell."]}, "run_times": {"this_calculation": ["r²SCAN+D3 single point, 3 runs (12 atoms): from 26 s (160 k-points) to 32 s (36 k-points, spin-polarised) on 4 vCPUs (Intel Xeon), summing to 88 s.", "r²SCAN+D3 relaxation (12 atoms, 72 k-points, 6 steps): 10 s on 16 vCPUs (Intel Xeon).", "r²SCAN+D3 single point with band energies (12 atoms, 96 k-points, bands at 95 k-points): 16 s on 16 vCPUs (Intel Xeon).", "r²SCAN+D3 single point with band energies (12 atoms, 96 k-points, bands at 11 k-points): 31 s on 4 vCPUs (Intel Xeon).", "s-dftd3, D3 dispersion energies at several volumes (12 atoms): 1 s on 4 vCPUs (AMD EPYC).", "Together these used 15 vCPU-minutes."]}}